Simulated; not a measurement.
{"material": "monolayer Sb₂Te₃ on Pb(111)", "family": "contacts to monolayer semiconductors", "design": {"channel": "Sb2Te3", "contact": "Pb", "face": null}, "system": "monolayer Sb₂Te₃ on Pb(111)", "channel": "Sb₂Te₃", "contact": "Pb", "contact_structure": "fcc", "contact_face": "(111)", "method": "One unstrained sheet on a slab of the contact, relaxed in r²SCAN+rVV10 by our DFT code, with 0.1 eV of Gaussian smearing, from a structure that the learned potential PET-MAD had chosen and relaxed. The free sheet's HSE06 band edges, with spin–orbit shifts from r²SCAN in VASP, are placed by the electrostatic potential at the sheet's innermost atoms. The values are the cells' weighted mean.", "check_against_measurements": {"summary": "Against published spectra of 18 monolayers on clean conductors (such as those of Bruix et al.), hole barriers were 0.20 eV off (root mean square, and 0.64 at worst), and the change from one channel to another 0.13 eV off, while three monolayer transistors' electron barriers (Xing et al. and Liu et al.) were 0.16 to 0.63 eV under the calculated ones. The change from one contact to another is much less sure: in those spectra it was 0.23 eV off, no better than predicting no change (0.20), and in devices, mostly of thicker flakes that were calculated as one sheet, it was 0.34 eV off against 0.42, a gain that rests on one laboratory's series, with only 5 of 14 large calculated changes measured at half their size or more. One more measured contact gave no result, as its relaxation didn't settle. A later comparison, with one spectrum each of MoSSe, WSSe, PtTe₂, phosphorene, arsenene and PbI₂ (such as that of Sakano et al.), was worse: their hole barriers were 0.38 eV off (0.73 for phosphorene), and a change of channel 0.41 eV, against 0.73 for predicting none. Beyond those, only the dichalcogenides of Mo and W, PtSe₂, InSe and GaSe were compared. The other properties, the metallic compounds and most of the other contacts weren't.", "properties": {"electron barrier": {"bar": "missed, with an error of 0.23 eV in a change of contact in spectra, against 0.20 for predicting no change, though it met the bar in devices and, over all the spectra, for a change of channel", "least_change_taken_as_resolved": "0.45 eV"}, "hole barrier": {"bar": "missed, with an error of 0.23 eV in a change of contact in spectra, against 0.20 for predicting no change, though it met the bar in devices and, over all the spectra, for a change of channel", "least_change_taken_as_resolved": "0.45 eV"}}, "failed": {"a barrier's change between two contacts, against spectra": "an error in a change of 0.23 eV, against a bar of 0.40 and 0.20 for predicting no change, though it beat that against devices"}}, "limits": "This is an ideal, clean and static contact to an undoped sheet, unlike a metal that is evaporated straight onto one. The free sheet's edges are moved rigidly, which leaves out the contact's screening of the gap and the mixing of their states. Barriers read from transistors can be far lower. Only pure Fe, Co and Ni have spin, and no charge density wave is looked for, though a contact's free top layer can relax into one. The sheet can shift one thin slab's work function by up to about 0.3 eV.", "caution": "Some of these results are doubtful; see the notes after them.", "definitions": "The electron barrier is the sheet's conduction edge less the Fermi level, and the hole barrier the Fermi level less its valence edge. The spacing is between the two facing planes of atoms. The work of separation parts the two without letting either relax.", "free_sheet": {"structure": "quintuple layer", "lattice_A": [4.263, 4.263], "ionisation_energy_eV": 5.16, "electron_affinity_eV": 4.426}, "values": {"electron_barrier_eV": -0.241, "hole_barrier_eV": 0.975, "work_function_of_slab_underside_eV": 3.88, "vacuum_level_change_on_adding_sheet_eV": 0.354, "rigid_work_of_separation_J_per_m2": 0.434, "spacing_between_outer_planes_A": 3.219}, "cells": [{"contact_thickness": "4 planes", "contact_strains": [0.0126, 0.0126], "area_A2": 141.67, "weight": 0.5, "values": {"electron_barrier_eV": -0.189, "hole_barrier_eV": 0.923, "work_function_of_slab_underside_eV": 4.006, "vacuum_level_change_on_adding_sheet_eV": 0.276, "rigid_work_of_separation_J_per_m2": 0.401, "spacing_between_outer_planes_A": 3.254}, "largest_force_eV_per_A": 0.019, "structure_from_learned_potential": {"cell_A": [[12.79, 0.0, 0.0], [-6.395, 11.076, 0.0], [0.0, 0.0, 33.074]], "symbols": ["Sb", "Sb", "Te", "Te", "Te", "Sb", "Sb", "Te", "Te", "Te", "Sb", "Sb", "Te", "Te", "Te", "Sb", "Sb", "Te", "Te", "Te", "Sb", "Sb", "Te", "Te", "Te", "Sb", "Sb", "Te", "Te", "Te", "Sb", "Sb", "Te", "Te", "Te", "Sb", "Sb", "Te", "Te", "Te", "Sb", "Sb", "Te", "Te", "Te", "Pb", "Pb", "Pb", "Pb", "Pb", "Pb", "Pb", "Pb", "Pb", "Pb", "Pb", "Pb", "Pb", "Pb", "Pb", "Pb", "Pb", "Pb", "Pb", "Pb", "Pb", "Pb", "Pb", "Pb", "Pb", "Pb", "Pb", "Pb", "Pb", "Pb", "Pb", "Pb", "Pb", "Pb", "Pb", "Pb", "Pb", "Pb", "Pb", "Pb", "Pb", "Pb", "Pb", "Pb", "Pb", "Pb", "Pb", "Pb", "Pb", "Pb", "Pb", "Pb"], "positions_A": [[0.983, 10.341, 20.404], [0.972, 12.819, 24.353], [3.117, 11.599, 22.342], [0.972, 10.36, 26.053], [0.991, 12.82, 18.683], [-1.148, 14.063, 20.394], [-1.157, 16.512, 24.357], [0.978, 15.294, 22.338], [-1.156, 14.053, 26.057], [-1.141, 16.516, 18.62], [-3.28, 17.71, 20.376], [-3.291, 20.2, 24.355], [-1.154, 18.973, 22.333], [-3.288, 17.749, 26.063], [-3.29, 20.181, 18.641], [5.228, 10.353, 20.375], [5.234, 12.818, 24.375], [7.36, 11.593, 22.343], [5.239, 10.354, 26.06], [5.237, 12.818, 18.63], [3.136, 14.067, 20.388], [3.103, 16.512, 24.368], [5.242, 15.285, 22.352], [3.101, 14.048, 26.066], [3.124, 16.523, 18.625], [0.994, 17.756, 20.371], [0.97, 20.204, 24.355], [3.11, 18.967, 22.336], [0.969, 17.744, 26.057], [0.97, 20.215, 18.61], [9.476, 10.373, 20.388], [9.498, 12.819, 24.363], [11.628, 11.592, 22.342], [9.5, 10.359, 26.058], [9.496, 12.833, 18.658], [7.359, 14.054, 20.391], [7.367, 16.511, 24.379], [9.491, 15.281, 22.346], [7.371, 14.051, 26.074], [7.379, 16.501, 18.627], [5.252, 17.734, 20.389], [5.233, 20.205, 24.356], [7.378, 18.962, 22.346], [5.23, 17.748, 26.068], [5.231, 20.207, 18.674], [0.031, -0.001, 15.498], [3.446, 0.769, 15.455], [0.977, 3.384, 15.478], [-1.446, 5.941, 15.482], [-3.875, 8.456, 15.472], [6.834, 1.708, 15.449], [4.352, 4.216, 15.479], [1.997, 6.838, 15.485], [-0.419, 9.355, 15.454], [10.305, 2.586, 15.47], [7.82, 5.083, 15.482], [5.406, 7.673, 15.492], [2.976, 10.301, 15.452], [4.919, 9.656, 12.708], [-4.427, 10.508, 12.708], [-0.492, 1.988, 12.708], [9.838, 4.544, 12.708], [7.379, 7.1, 12.708], [5.411, 0.284, 12.708], [2.952, 2.84, 12.708], [0.492, 5.396, 12.708], [-1.968, 7.952, 12.708], [8.855, 1.136, 12.708], [6.395, 3.692, 12.708], [3.935, 6.248, 12.708], [1.476, 8.804, 12.708], [3.443, 8.236, 9.709], [6.887, 9.088, 9.709], [10.822, 0.568, 9.709], [8.363, 3.124, 9.709], [5.903, 5.68, 9.709], [-2.46, 9.94, 9.709], [1.476, 1.42, 9.709], [-0.984, 3.976, 9.709], [-3.443, 6.532, 9.709], [0.984, 10.792, 9.709], [4.919, 2.272, 9.709], [2.46, 4.828, 9.709], [0.0, 7.384, 9.709], [1.968, 6.816, 7.0], [5.411, 7.668, 7.0], [2.952, 10.224, 7.0], [6.887, 1.704, 7.0], [4.427, 4.26, 7.0], [-3.935, 8.52, 7.0], [0.0, 0.0, 7.0], [10.33, 2.556, 7.0], [7.871, 5.112, 7.0], [-0.492, 9.372, 7.0], [3.443, 0.852, 7.0], [0.984, 3.408, 7.0], [-1.476, 5.964, 7.0]]}, "structure_after_dft": {"cell_A": [[12.79, 0.0, 0.0], [-6.395, 11.076, 0.0], [0.0, 0.0, 33.074]], "symbols": ["Sb", "Sb", "Te", "Te", "Te", "Sb", "Sb", "Te", "Te", "Te", "Sb", "Sb", "Te", "Te", "Te", "Sb", "Sb", "Te", "Te", "Te", "Sb", "Sb", "Te", "Te", "Te", "Sb", "Sb", "Te", "Te", "Te", "Sb", "Sb", "Te", "Te", "Te", "Sb", "Sb", "Te", "Te", "Te", "Sb", "Sb", "Te", "Te", "Te", "Pb", "Pb", "Pb", "Pb", "Pb", "Pb", "Pb", "Pb", "Pb", "Pb", "Pb", "Pb", "Pb", "Pb", "Pb", "Pb", "Pb", "Pb", "Pb", "Pb", "Pb", "Pb", "Pb", "Pb", "Pb", "Pb", "Pb", "Pb", "Pb", "Pb", "Pb", "Pb", "Pb", "Pb", "Pb", "Pb", "Pb", "Pb", "Pb", "Pb", "Pb", "Pb", "Pb", "Pb", "Pb", "Pb", "Pb", "Pb", "Pb", "Pb", "Pb", "Pb"], "positions_A": [[0.977, 10.344, 20.422], [0.974, 12.818, 24.365], [3.114, 11.592, 22.387], [0.973, 10.358, 26.064], [0.984, 12.816, 18.709], [-1.154, 14.064, 20.412], [-1.154, 16.509, 24.364], [0.977, 15.291, 22.382], [-1.157, 14.05, 26.067], [-1.15, 16.508, 18.645], [-3.289, 17.721, 20.394], [-3.292, 20.201, 24.364], [-1.155, 18.972, 22.372], [-3.29, 17.743, 26.072], [-3.302, 20.195, 18.666], [5.232, 10.358, 20.39], [5.234, 12.819, 24.396], [7.362, 11.59, 22.379], [5.238, 10.358, 26.069], [5.238, 12.818, 18.651], [3.129, 14.062, 20.408], [3.108, 16.514, 24.384], [5.241, 15.283, 22.378], [3.105, 14.048, 26.078], [3.115, 16.511, 18.646], [0.986, 17.751, 20.382], [0.973, 20.206, 24.36], [3.103, 18.969, 22.379], [0.975, 17.742, 26.064], [0.973, 20.214, 18.635], [9.48, 10.369, 20.408], [9.501, 12.82, 24.38], [11.627, 11.589, 22.396], [9.502, 10.358, 26.065], [9.505, 12.833, 18.681], [7.357, 14.058, 20.404], [7.369, 16.51, 24.405], [9.496, 15.283, 22.38], [7.37, 14.05, 26.091], [7.366, 16.51, 18.647], [5.243, 17.731, 20.405], [5.238, 20.206, 24.369], [7.374, 18.964, 22.385], [5.237, 17.742, 26.083], [5.229, 20.209, 18.697], [0.01, 0.001, 15.415], [3.44, 0.761, 15.403], [0.972, 3.374, 15.4], [-1.43, 5.971, 15.402], [-3.887, 8.463, 15.426], [6.836, 1.723, 15.394], [4.362, 4.218, 15.416], [2.015, 6.837, 15.407], [-0.414, 9.371, 15.396], [10.288, 2.62, 15.403], [7.814, 5.112, 15.424], [5.409, 7.683, 15.429], [2.98, 10.31, 15.413], [4.919, 9.656, 12.653], [-4.427, 10.508, 12.653], [-0.492, 1.988, 12.653], [9.838, 4.544, 12.653], [7.379, 7.1, 12.653], [5.411, 0.284, 12.653], [2.952, 2.84, 12.653], [0.492, 5.396, 12.653], [-1.968, 7.952, 12.653], [8.855, 1.136, 12.653], [6.395, 3.692, 12.653], [3.935, 6.248, 12.653], [1.476, 8.804, 12.653], [3.443, 8.236, 9.734], [6.887, 9.088, 9.734], [10.822, 0.568, 9.734], [8.363, 3.124, 9.734], [5.903, 5.68, 9.734], [-2.46, 9.94, 9.734], [1.476, 1.42, 9.734], [-0.984, 3.976, 9.734], [-3.443, 6.532, 9.734], [0.984, 10.792, 9.734], [4.919, 2.272, 9.734], [2.46, 4.828, 9.734], [0.0, 7.384, 9.734], [1.968, 6.816, 7.016], [5.411, 7.668, 7.016], [2.952, 10.224, 7.016], [6.887, 1.704, 7.016], [4.427, 4.26, 7.016], [-3.935, 8.52, 7.016], [0.0, 0.0, 7.016], [10.33, 2.556, 7.016], [7.871, 5.112, 7.016], [-0.492, 9.372, 7.016], [3.443, 0.852, 7.016], [0.984, 3.408, 7.016], [-1.476, 5.964, 7.016]]}}, {"contact_thickness": "5 planes", "contact_strains": [0.0126, 0.0126], "area_A2": 141.67, "weight": 0.5, "values": {"electron_barrier_eV": -0.292, "hole_barrier_eV": 1.026, "work_function_of_slab_underside_eV": 3.755, "vacuum_level_change_on_adding_sheet_eV": 0.433, "rigid_work_of_separation_J_per_m2": 0.467, "spacing_between_outer_planes_A": 3.184}, "largest_force_eV_per_A": 0.03, "structure_from_learned_potential": {"cell_A": [[12.79, 0.0, 0.0], [-6.395, 11.076, 0.0], [0.0, 0.0, 35.851]], "symbols": ["Sb", "Sb", "Te", "Te", "Te", "Sb", "Sb", "Te", "Te", "Te", "Sb", "Sb", "Te", "Te", "Te", "Sb", "Sb", "Te", "Te", "Te", "Sb", "Sb", "Te", "Te", "Te", "Sb", "Sb", "Te", "Te", "Te", "Sb", "Sb", "Te", "Te", "Te", "Sb", "Sb", "Te", "Te", "Te", "Sb", "Sb", "Te", "Te", "Te", "Pb", "Pb", "Pb", "Pb", "Pb", "Pb", "Pb", "Pb", "Pb", "Pb", "Pb", "Pb", "Pb", "Pb", "Pb", "Pb", "Pb", "Pb", "Pb", "Pb", "Pb", "Pb", "Pb", "Pb", "Pb", "Pb", "Pb", "Pb", "Pb", "Pb", "Pb", "Pb", "Pb", "Pb", "Pb", "Pb", "Pb", "Pb", "Pb", "Pb", "Pb", "Pb", "Pb", "Pb", "Pb", "Pb", "Pb", "Pb", "Pb", "Pb", "Pb", "Pb", "Pb", "Pb", "Pb", "Pb", "Pb", "Pb", "Pb", "Pb", "Pb", "Pb", "Pb", "Pb", "Pb"], "positions_A": [[0.988, 10.339, 23.184], [0.976, 12.822, 27.121], [3.127, 11.6, 25.114], [0.978, 10.362, 28.819], [0.992, 12.816, 21.464], [-1.141, 14.061, 23.171], [-1.152, 16.513, 27.124], [0.984, 15.297, 25.108], [-1.151, 14.054, 28.824], [-1.139, 16.512, 21.385], [-3.274, 17.704, 23.151], [-3.284, 20.202, 27.123], [-1.148, 18.974, 25.098], [-3.282, 17.75, 28.834], [-3.288, 20.19, 21.412], [5.227, 10.356, 23.148], [5.238, 12.82, 27.152], [7.366, 11.595, 25.111], [5.244, 10.354, 28.83], [5.241, 12.821, 21.395], [3.144, 14.073, 23.166], [3.108, 16.516, 27.141], [5.249, 15.284, 25.118], [3.105, 14.05, 28.838], [3.128, 16.52, 21.388], [1.003, 17.758, 23.142], [0.974, 20.204, 27.122], [3.114, 18.965, 25.106], [0.974, 17.746, 28.826], [0.981, 20.216, 21.373], [9.478, 10.377, 23.164], [9.501, 12.818, 27.136], [11.632, 11.592, 25.117], [9.504, 10.358, 28.826], [9.506, 12.83, 21.43], [7.361, 14.054, 23.168], [7.374, 16.511, 27.158], [9.494, 15.284, 25.115], [7.376, 14.05, 28.851], [7.384, 16.505, 21.392], [5.26, 17.734, 23.166], [5.239, 20.205, 27.125], [7.382, 18.959, 25.117], [5.236, 17.75, 28.842], [5.242, 20.21, 21.452], [0.04, -0.008, 18.328], [3.445, 0.744, 18.289], [0.975, 3.378, 18.298], [-1.44, 5.928, 18.307], [-3.865, 8.435, 18.302], [6.82, 1.711, 18.284], [4.338, 4.214, 18.308], [2.009, 6.843, 18.313], [-0.402, 9.343, 18.288], [10.304, 2.589, 18.296], [7.81, 5.081, 18.311], [5.412, 7.673, 18.319], [2.992, 10.315, 18.283], [4.919, 9.656, 15.506], [-4.427, 10.508, 15.506], [-0.492, 1.988, 15.506], [9.838, 4.544, 15.506], [7.379, 7.1, 15.506], [5.411, 0.284, 15.506], [2.952, 2.84, 15.506], [0.492, 5.396, 15.506], [-1.968, 7.952, 15.506], [8.855, 1.136, 15.506], [6.395, 3.692, 15.506], [3.935, 6.248, 15.506], [1.476, 8.804, 15.506], [3.443, 8.236, 12.655], [6.887, 9.088, 12.655], [10.822, 0.568, 12.655], [8.363, 3.124, 12.655], [5.903, 5.68, 12.655], [-2.46, 9.94, 12.655], [1.476, 1.42, 12.655], [-0.984, 3.976, 12.655], [-3.443, 6.532, 12.655], [0.984, 10.792, 12.655], [4.919, 2.272, 12.655], [2.46, 4.828, 12.655], [0.0, 7.384, 12.655], [1.968, 6.816, 9.711], [5.411, 7.668, 9.711], [2.952, 10.224, 9.711], [6.887, 1.704, 9.711], [4.427, 4.26, 9.711], [-3.935, 8.52, 9.711], [0.0, 0.0, 9.711], [10.33, 2.556, 9.711], [7.871, 5.112, 9.711], [-0.492, 9.372, 9.711], [3.443, 0.852, 9.711], [0.984, 3.408, 9.711], [-1.476, 5.964, 9.711], [0.492, 5.396, 7.0], [3.935, 6.248, 7.0], [1.476, 8.804, 7.0], [5.411, 0.284, 7.0], [2.952, 2.84, 7.0], [7.379, 7.1, 7.0], [4.919, 9.656, 7.0], [8.855, 1.136, 7.0], [6.395, 3.692, 7.0], [-1.968, 7.952, 7.0], [-4.427, 10.508, 7.0], [-0.492, 1.988, 7.0], [9.838, 4.544, 7.0]]}, "structure_after_dft": {"cell_A": [[12.79, 0.0, 0.0], [-6.395, 11.076, 0.0], [0.0, 0.0, 35.851]], "symbols": ["Sb", "Sb", "Te", "Te", "Te", "Sb", "Sb", "Te", "Te", "Te", "Sb", "Sb", "Te", "Te", "Te", "Sb", "Sb", "Te", "Te", "Te", "Sb", "Sb", "Te", "Te", "Te", "Sb", "Sb", "Te", "Te", "Te", "Sb", "Sb", "Te", "Te", "Te", "Sb", "Sb", "Te", "Te", "Te", "Sb", "Sb", "Te", "Te", "Te", "Pb", "Pb", "Pb", "Pb", "Pb", "Pb", "Pb", "Pb", "Pb", "Pb", "Pb", "Pb", "Pb", "Pb", "Pb", "Pb", "Pb", "Pb", "Pb", "Pb", "Pb", "Pb", "Pb", "Pb", "Pb", "Pb", "Pb", "Pb", "Pb", "Pb", "Pb", "Pb", "Pb", "Pb", "Pb", "Pb", "Pb", "Pb", "Pb", "Pb", "Pb", "Pb", "Pb", "Pb", "Pb", "Pb", "Pb", "Pb", "Pb", "Pb", "Pb", "Pb", "Pb", "Pb", "Pb", "Pb", "Pb", "Pb", "Pb", "Pb", "Pb", "Pb", "Pb", "Pb", "Pb"], "positions_A": [[0.983, 10.342, 23.15], [0.977, 12.821, 27.09], [3.118, 11.596, 25.101], [0.981, 10.361, 28.788], [0.994, 12.818, 21.439], [-1.147, 14.068, 23.137], [-1.153, 16.511, 27.088], [0.986, 15.293, 25.097], [-1.154, 14.049, 28.789], [-1.138, 16.514, 21.359], [-3.28, 17.712, 23.115], [-3.283, 20.207, 27.088], [-1.151, 18.971, 25.089], [-3.28, 17.746, 28.793], [-3.297, 20.186, 21.387], [5.232, 10.356, 23.111], [5.24, 12.821, 27.119], [7.361, 11.594, 25.098], [5.244, 10.357, 28.789], [5.243, 12.814, 21.366], [3.139, 14.068, 23.132], [3.11, 16.513, 27.106], [5.248, 15.286, 25.103], [3.106, 14.053, 28.798], [3.121, 16.517, 21.359], [0.995, 17.757, 23.1], [0.981, 20.203, 27.083], [3.112, 18.972, 25.094], [0.977, 17.744, 28.785], [0.972, 20.217, 21.347], [9.477, 10.374, 23.13], [9.506, 12.817, 27.104], [11.631, 11.591, 25.106], [9.508, 10.355, 28.788], [9.506, 12.84, 21.404], [7.358, 14.058, 23.13], [7.375, 16.512, 27.127], [9.499, 15.279, 25.1], [7.374, 14.048, 28.808], [7.374, 16.508, 21.36], [5.251, 17.731, 23.129], [5.246, 20.205, 27.094], [7.38, 18.961, 25.101], [5.245, 17.745, 28.802], [5.227, 20.211, 21.426], [0.007, 0.004, 18.208], [3.442, 0.814, 18.182], [0.976, 3.39, 18.203], [-1.448, 5.967, 18.201], [-3.913, 8.492, 18.211], [6.879, 1.71, 18.175], [4.394, 4.234, 18.204], [1.99, 6.817, 18.199], [-0.459, 9.367, 18.18], [10.314, 2.592, 18.195], [7.845, 5.111, 18.212], [5.409, 7.673, 18.216], [2.968, 10.258, 18.195], [4.919, 9.656, 15.471], [-4.427, 10.508, 15.471], [-0.492, 1.988, 15.471], [9.838, 4.544, 15.471], [7.379, 7.1, 15.471], [5.411, 0.284, 15.471], [2.952, 2.84, 15.471], [0.492, 5.396, 15.471], [-1.968, 7.952, 15.471], [8.855, 1.136, 15.471], [6.395, 3.692, 15.471], [3.935, 6.248, 15.471], [1.476, 8.804, 15.471], [3.443, 8.236, 12.66], [6.887, 9.088, 12.66], [10.822, 0.568, 12.66], [8.363, 3.124, 12.66], [5.903, 5.68, 12.66], [-2.46, 9.94, 12.66], [1.476, 1.42, 12.66], [-0.984, 3.976, 12.66], [-3.443, 6.532, 12.66], [0.984, 10.792, 12.66], [4.919, 2.272, 12.66], [2.46, 4.828, 12.66], [0.0, 7.384, 12.66], [1.968, 6.816, 9.808], [5.411, 7.668, 9.808], [2.952, 10.224, 9.808], [6.887, 1.704, 9.808], [4.427, 4.26, 9.808], [-3.935, 8.52, 9.808], [0.0, 0.0, 9.808], [10.33, 2.556, 9.808], [7.871, 5.112, 9.808], [-0.492, 9.372, 9.808], [3.443, 0.852, 9.808], [0.984, 3.408, 9.808], [-1.476, 5.964, 9.808], [0.492, 5.396, 7.131], [3.935, 6.248, 7.131], [1.476, 8.804, 7.131], [5.411, 0.284, 7.131], [2.952, 2.84, 7.131], [7.379, 7.1, 7.131], [4.919, 9.656, 7.131], [8.855, 1.136, 7.131], [6.395, 3.692, 7.131], [-1.968, 7.952, 7.131], [-4.427, 10.508, 7.131], [-0.492, 1.988, 7.131], [9.838, 4.544, 7.131]]}}], "notes_on_the_results": {"notes": ["in the slab's own method the sheet's conduction edge lies at −0.01 eV from the Fermi level, so with 0.1 eV of smearing electrons enter that band and hold the Fermi level there; the electron barrier uses HSE06's edge with its spin–orbit shift, which lies at −0.23 eV from that one", "a negative electron barrier means that there is none, and its size is overstated, by up to 0.23 eV, since in the slab's own method, which has no spin–orbit coupling, that band begins to fill so much later"]}, "run_times": ["starting structure from the learned potential PET-MAD, 2 runs (97 to 110 atoms): 38 to 41 s each on 16 vCPUs (AMD EPYC).", "r²SCAN+rVV10 relaxation in our DFT code, 2 runs (97 to 110 atoms): 323 to 705 s each on 60 vCPUs (AMD EPYC, Intel Xeon).", "r²SCAN+rVV10 single point in our DFT code, 2 runs (97 to 110 atoms): 170 to 216 s each on 60 vCPUs (AMD EPYC).", "r²SCAN+rVV10 single points on the whole and its two parts in our DFT code, 2 runs (97 to 110 atoms): 404 to 518 s each on 60 vCPUs (Intel Xeon)."]}